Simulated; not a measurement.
{"formula": "Ta2Ru5SiB2", "space_group": "P4/mbm", "property": "plasma frequency and Fermi velocity", "method": {"name": "r²SCAN", "program": "The DFT code and BoltzTraP2 26.3.1", "known_error": "In our tests on 28 metals, its plasma frequencies missed the measured ones by 13% in the median and were mostly too high, most of all in the magnets Fe and FeSn, at 1.7 and 2.6 times the measured."}, "notes": ["BoltzTraP2 interpolated the bands from 230 irreducible k-points. The sums over the Fermi surface are at 300 K, without spin–orbit coupling. The plasma frequency is Drude's, unscreened. All electrons are taken to have one mean free path λ, which isn't calculated. Correlations that make electrons heavier are left out."], "structure": {"cell": {"a": 9.191, "c": 2.951}, "sites": [["Ta", "4g", 0.1766, 0.6766, 0], ["Ru", "2c", 0, 0.5, 0.5], ["Ru", "8j", 0.068, 0.2111, 0.5], ["Si", "2a", 0, 0, 0], ["B", "4g", 0.3751, 0.8751, 0]], "relaxed_in": "r²SCAN", "starting_structure": "a calculated one from the Alexandria database"}, "values": {"plasma_frequency_eV": 3.26, "rms_fermi_velocity_1e5_m_per_s": 4.12, "resistivity_times_mean_free_path_1e-16_ohm_m2": 21.1, "lowest_plasma_frequency_eV": 1.74, "highest_plasma_frequency_eV": 5.08, "resistivity_times_mean_free_path_along_best_axis_1e-16_ohm_m2": 9.4, "resistivity_times_mean_free_path_along_worst_axis_1e-16_ohm_m2": 55.6}, "ground_state": {"method": "r²SCAN", "program": "dft", "energy_above_hull_meV_per_atom": 0, "magnetic_order": "none"}, "notes_on_the_results": {"notes": ["The plasma frequency is 1.74 eV in the ab plane and 5.08 along c, with a root mean square of 3.26. On their own k-mesh, these sums have 0.30 states per eV and atom at the Fermi level.", "The resistivity times λ is 55.6 × 10⁻¹⁶ Ω m² in the ab plane and 9.40 along c, with a harmonic mean of 21.1."]}, "run_times": {"this_property": ["r²SCAN single point with band energies, 5 runs (20 atoms, 162 k-points): from 10 s (bands at 45 k-points) to 35 s (bands at 320 k-points) on 16 vCPUs (AMD EPYC), summing to 1.9 min.", "BoltzTraP2, band interpolation and Boltzmann transport, 3 runs (20 atoms, 10 bands): from 3 s (45 irreducible k-points) to 4 s (230 irreducible k-points) on 4 vCPUs (AMD EPYC), summing to 10 s.", "Together these used 31 vCPU-minutes."]}}